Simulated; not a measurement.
{"material": "amorphous Sc₀.₇Al₀.₃O₁.₅ on Si", "family": "amorphous insulators on silicon, germanium and other cubic channels", "design": {"channel": "Si", "host": "Sc", "guest": "Al", "share": 0.3, "nitrogen": 0}, "what": "one cell of amorphous Sc₀.₇Al₀.₃O₁.₅", "formula": "Al13Sc31O66", "method": "Quenched from the melt with the learned potential PET-MAD, which also gave the vibrations, and relaxed with its cell in r²SCAN (our DFT code). The gap with vibrations is from one snapshot, so its difference from the gap at rest is noisy. A gap is at Γ. It passes over one filled level for every 20 anions, and up to as many empty ones that are spread over fewer than ten atoms. Our DFT code is version 0.2.0, and VASP is version 6.6.1, in our patched build r10. PET-MAD gives forces in two ways, as the gradient of its energy and by a quicker direct prediction, which needn't agree with it. This cell was quenched with the gradient, and the glasses in the method's own check against measurements with the direct forces. The optical permittivity is from r²SCAN in VASP.", "check_against_measurements": {"summary": "This method failed its check, against internal photoemission from one group on 12 channels and photoemission from seven groups on silicon. Between channels, a change in the insulator's conduction edge over the channel's valence edge was 0.68 eV off (root mean square), where 0.5 was allowed and predicting no change gives 0.70. A change of insulator was 0.69 eV off for electrons, against 0.64, and 0.87 for holes, against 0.92. Without silica, both were about twice as far off as predicting no change. Against internal photoemission, the conduction edges of insulators other than silica lay 0.5 eV too low on silicon, on average, and 0.5 eV too high on germanium. Barriers for holes were 0.7 eV too high on average, and Al₂O₃'s and HfO₂'s on silicon 0.9 to 2.3 eV too high. Nine of the alloy channels weren't compared, SiGe among them. The channel's gap, which the barrier for electrons subtracts, is unchecked, as are the density, the permittivity and the bonds.", "properties": {}}, "caveats": ["By our own rule, a cell is partly crystallised if its cations' strongest Bragg peak is over half a perfect crystal's. Glassy ones have 0.15 to 0.4 of it, and some lie between.", "The hybrid's gaps of these glasses can miss those of real films by about 2 eV either way. Silica's is 9.9 eV against a measured 8.9 (Afanas'ev and Stesmans, 2000)."], "quench_ps": 13.8, "partly_crystallised": false, "density_g_cm3": 3.486, "optical_permittivity_zz": 3.754, "gap_ev": {"r2scan": 4.706, "hse06": 5.878, "dielectric_dependent_pbe0": 6.789, "dielectric_dependent_pbe0_with_vibrations": 6.421}, "cations": {"Al": {"anions_around": 4.308, "median_bond_angstrom": 1.791}, "Sc": {"anions_around": 5.871, "median_bond_angstrom": 2.116}}, "largest_force_left_ev_angstrom": 0.043, "structure_from_learned_potential": {"lattice_angstrom": [[11.005, 0.0, 0.0], [0.0, 11.005, 0.0], [0.0, 0.0, 11.005]], "sites_fractional": [["O", 0.5314, 0.0409, 0.7789], ["Sc", 0.2006, 0.9453, 0.1478], ["O", 0.5746, 0.7297, 0.2131], ["O", 0.7439, 0.9576, 0.6875], ["O", 0.1662, 0.8315, 0.5206], ["Sc", 0.3228, 0.1845, 0.0399], ["Sc", 0.8574, 0.6826, 0.9819], ["Sc", 0.4198, 0.7133, 0.8575], ["Sc", 0.1226, 0.1339, 0.3605], ["O", 0.7908, 0.8057, 0.1021], ["Sc", 0.429, 0.8576, 0.594], ["O", 0.1597, 0.3006, 0.4651], ["O", 0.1938, 0.0268, 0.9716], ["O", 0.0846, 0.4133, 0.7656], ["O", 0.0092, 0.689, 0.86], ["O", 0.3933, 0.3537, 0.0829], ["Al", 0.2946, 0.2372, 0.5427], ["O", 0.5225, 0.7897, 0.7302], ["Sc", 0.6549, 0.8808, 0.8322], ["O", 0.469, 0.2588, 0.3117], ["Al", 0.7285, 0.0386, 0.3251], ["Al", 0.7358, 0.4159, 0.0436], ["Sc", 0.9194, 0.0108, 0.7282], ["O", 0.1653, 0.2717, 0.9548], ["O", 0.9765, 0.1572, 0.8289], ["O", 0.2503, 0.7542, 0.887], ["O", 0.4459, 0.5895, 0.0075], ["Sc", 0.1665, 0.5921, 0.8076], ["O", 0.3752, 0.7162, 0.4801], ["O", 0.7557, 0.7099, 0.8263], ["Sc", 0.7616, 0.7362, 0.2729], ["Al", 0.0562, 0.7323, 0.1632], ["O", 0.8089, 0.4588, 0.8741], ["O", 0.5025, 0.1407, 0.092], ["O", 0.7059, 0.579, 0.0413], ["Sc", 0.4267, 0.5218, 0.6399], ["O", 0.2469, 0.1382, 0.2044], ["Al", 0.1695, 0.9699, 0.6058], ["O", 0.804, 0.5666, 0.3023], ["O", 0.0765, 0.6177, 0.6368], ["Al", 0.2125, 0.6792, 0.5407], ["O", 0.3189, 0.9867, 0.6663], ["O", 0.1629, 0.5561, 0.4404], ["O", 0.544, 0.7995, 0.9747], ["Sc", 0.4964, 0.65, 0.369], ["Sc", 0.7259, 0.8626, 0.5239], ["Al", 0.5766, 0.6679, 0.0666], ["Al", 0.8953, 0.2107, 0.1678], ["O", 0.0516, 0.0442, 0.5194], ["O", 0.8971, 0.9171, 0.8811], ["O", 0.9788, 0.5991, 0.1064], ["Sc", 0.459, 0.4143, 0.9173], ["O", 0.902, 0.8229, 0.5763], ["Sc", 0.259, 0.4311, 0.3581], ["Sc", 0.2934, 0.5771, 0.1216], ["O", 0.1402, 0.4523, 0.2133], ["O", 0.9892, 0.7269, 0.3098], ["O", 0.5622, 0.95, 0.5286], ["Sc", 0.407, 0.0817, 0.2998], ["O", 0.2142, 0.734, 0.1646], ["O", 0.6711, 0.711, 0.441], ["O", 0.9278, 0.4517, 0.4557], ["O", 0.0948, 0.9655, 0.2919], ["Sc", 0.9848, 0.5414, 0.3113], ["Al", 0.5267, 0.2932, 0.1617], ["O", 0.6628, 0.3667, 0.1816], ["O", 0.8867, 0.3463, 0.0785], ["O", 0.7255, 0.1995, 0.7637], ["O", 0.9828, 0.115, 0.074], ["O", 0.9634, 0.2281, 0.3103], ["Sc", 0.8583, 0.9691, 0.0518], ["O", 0.3045, 0.6498, 0.6824], ["Al", 0.2129, 0.3245, 0.8046], ["Sc", 0.7433, 0.5269, 0.4736], ["O", 0.9388, 0.2868, 0.6188], ["O", 0.8105, 0.9014, 0.3591], ["Sc", 0.9191, 0.6922, 0.6949], ["O", 0.7851, 0.0977, 0.1895], ["O", 0.6179, 0.3355, 0.9569], ["O", 0.5489, 0.5161, 0.4922], ["Sc", 0.6009, 0.1583, 0.9082], ["Sc", 0.5496, 0.942, 0.1159], ["O", 0.4096, 0.2162, 0.8707], ["O", 0.3272, 0.4382, 0.7866], ["Sc", 0.8753, 0.3034, 0.7826], ["O", 0.4708, 0.1995, 0.599], ["Sc", 0.6367, 0.1003, 0.6269], ["O", 0.0851, 0.9377, 0.7371], ["O", 0.5514, 0.5319, 0.7812], ["O", 0.359, 0.3889, 0.5226], ["O", 0.6796, 0.0038, 0.9774], ["O", 0.0308, 0.8585, 0.071], ["Sc", 0.0052, 0.8786, 0.4247], ["Al", 0.3925, 0.1209, 0.7327], ["Sc", 0.8622, 0.2621, 0.4625], ["Al", 0.7117, 0.5568, 0.7866], ["O", 0.7065, 0.3464, 0.4868], ["Al", 0.0761, 0.1356, 0.9498], ["O", 0.2485, 0.2101, 0.6959], ["Sc", 0.0607, 0.4333, 0.0526], ["O", 0.2947, 0.1057, 0.4452], ["O", 0.384, 0.537, 0.2777], ["O", 0.3791, 0.9418, 0.1715], ["Sc", 0.061, 0.4286, 0.5753], ["Sc", 0.5324, 0.3295, 0.4651], ["O", 0.7936, 0.5634, 0.6468], ["O", 0.1917, 0.5228, 0.9781], ["Sc", 0.0992, 0.8558, 0.8952], ["O", 0.5801, 0.0007, 0.2849], ["O", 0.7487, 0.1094, 0.468]]}, "structure_after_r2scan": {"lattice_angstrom": [[10.758, -0.001, 0.047], [-0.001, 11.04, -0.113], [0.047, -0.113, 11.234]], "sites_fractional": [["O", 0.535, 0.0392, 0.7767], ["Sc", 0.1985, 0.9432, 0.1431], ["O", 0.57, 0.7217, 0.2169], ["O", 0.756, 0.9388, 0.6881], ["O", 0.1641, 0.8309, 0.5217], ["Sc", 0.3289, 0.181, 0.0401], ["Sc", 0.856, 0.6723, 0.9837], ["Sc", 0.4229, 0.7071, 0.8607], ["Sc", 0.1129, 0.1388, 0.3463], ["O", 0.7853, 0.7987, 0.1019], ["Sc", 0.4267, 0.8595, 0.6005], ["O", 0.1341, 0.3051, 0.4658], ["O", 0.1875, 0.0296, 0.9751], ["O", 0.0772, 0.4155, 0.7751], ["O", 0.0063, 0.696, 0.8638], ["O", 0.4134, 0.3482, 0.0865], ["Al", 0.2638, 0.2416, 0.5406], ["O", 0.5181, 0.7914, 0.736], ["Sc", 0.6524, 0.8787, 0.8337], ["O", 0.4913, 0.254, 0.3069], ["Al", 0.7229, 0.0357, 0.3327], ["Al", 0.7472, 0.4126, 0.0205], ["Sc", 0.9094, 0.0321, 0.7499], ["O", 0.1724, 0.2762, 0.9636], ["O", 0.0053, 0.1724, 0.8257], ["O", 0.25, 0.7583, 0.8819], ["O", 0.4467, 0.5867, 0.011], ["Sc", 0.1628, 0.5957, 0.8149], ["O", 0.3733, 0.7223, 0.4848], ["O", 0.7548, 0.7143, 0.8327], ["Sc", 0.76, 0.7324, 0.2715], ["Al", 0.0569, 0.7289, 0.1579], ["O", 0.8089, 0.4718, 0.868], ["O", 0.5117, 0.1355, 0.0868], ["O", 0.7038, 0.5686, 0.049], ["Sc", 0.4232, 0.5083, 0.6474], ["O", 0.2438, 0.1449, 0.2018], ["Al", 0.1588, 0.969, 0.6056], ["O", 0.8, 0.5627, 0.3012], ["O", 0.0751, 0.6215, 0.6465], ["Al", 0.212, 0.6801, 0.5473], ["O", 0.3128, 0.9953, 0.6611], ["O", 0.1609, 0.5596, 0.4474], ["O", 0.5449, 0.7963, 0.979], ["Sc", 0.4926, 0.6475, 0.3757], ["Sc", 0.7289, 0.8513, 0.522], ["Al", 0.5775, 0.6676, 0.0701], ["Al", 0.8594, 0.2245, 0.1607], ["O", 0.0536, 0.0472, 0.5105], ["O", 0.9072, 0.9384, 0.8938], ["O", 0.9792, 0.5957, 0.1038], ["Sc", 0.4592, 0.4121, 0.9207], ["O", 0.9032, 0.7942, 0.5482], ["Sc", 0.2545, 0.4332, 0.3633], ["Sc", 0.298, 0.5765, 0.1289], ["O", 0.1427, 0.4561, 0.2183], ["O", 0.9868, 0.7276, 0.3009], ["O", 0.5663, 0.9465, 0.5359], ["Sc", 0.4052, 0.0857, 0.2959], ["O", 0.2181, 0.7347, 0.1655], ["O", 0.6655, 0.7058, 0.438], ["O", 0.9256, 0.4607, 0.4569], ["O", 0.0915, 0.9692, 0.2857], ["Sc", 0.9839, 0.5432, 0.3124], ["Al", 0.5464, 0.2794, 0.1594], ["O", 0.7057, 0.3183, 0.1545], ["O", 0.8997, 0.3451, 0.0427], ["O", 0.7556, 0.1736, 0.7724], ["O", 0.9657, 0.1245, 0.0738], ["O", 0.949, 0.2401, 0.296], ["Sc", 0.8602, 0.9672, 0.0639], ["O", 0.3047, 0.641, 0.6825], ["Al", 0.2058, 0.3217, 0.8095], ["Sc", 0.7415, 0.5308, 0.4751], ["O", 0.9241, 0.3056, 0.6235], ["O", 0.8057, 0.8992, 0.3609], ["Sc", 0.9183, 0.7093, 0.697], ["O", 0.7772, 0.0844, 0.1954], ["O", 0.625, 0.3341, 0.9413], ["O", 0.5421, 0.5113, 0.5013], ["Sc", 0.6069, 0.1527, 0.905], ["Sc", 0.5575, 0.9441, 0.1162], ["O", 0.4099, 0.2118, 0.8711], ["O", 0.3255, 0.4325, 0.7926], ["Sc", 0.8919, 0.3136, 0.792], ["O", 0.4947, 0.2035, 0.6119], ["Sc", 0.6475, 0.0911, 0.6297], ["O", 0.0663, 0.9281, 0.7273], ["O", 0.5477, 0.5371, 0.7858], ["O", 0.35, 0.3785, 0.522], ["O", 0.6812, 0.0003, 0.976], ["O", 0.0325, 0.8555, 0.0709], ["Sc", 0.0066, 0.8765, 0.419], ["Al", 0.3963, 0.1277, 0.7272], ["Sc", 0.8663, 0.268, 0.4595], ["Al", 0.7099, 0.5654, 0.782], ["O", 0.7076, 0.3518, 0.4632], ["Al", 0.0725, 0.1442, 0.9615], ["O", 0.2478, 0.2161, 0.6938], ["Sc", 0.0694, 0.4298, 0.057], ["O", 0.2942, 0.124, 0.4371], ["O", 0.3836, 0.5312, 0.2839], ["O", 0.3797, 0.9507, 0.1594], ["Sc", 0.0496, 0.4418, 0.5818], ["Sc", 0.5312, 0.3192, 0.4698], ["O", 0.791, 0.5762, 0.6462], ["O", 0.197, 0.5269, 0.9829], ["Sc", 0.0962, 0.8652, 0.8921], ["O", 0.5718, 0.9958, 0.291], ["O", 0.7488, 0.1141, 0.4697]]}, "run_times": ["r²SCAN and HSE06 on the channel's crystal in our DFT code (8 atoms): 26 s on 16 vCPUs (Intel Xeon).", "melt and quench of the insulator on the channel with PET-MAD, 10 runs (229 atoms): 664 to 1,598 s each on 16 vCPUs (AMD EPYC, Intel Xeon).", "r²SCAN relaxation of the stack in our DFT code, 10 runs (229 atoms): 107 to 351 s each on 16 vCPUs (AMD EPYC, Intel Xeon).", "melt, quench and vibrations of the glass with PET-MAD, on its energy's gradient, 6 runs (110 atoms): 1,768 to 1,846 s each on 4 vCPUs (Intel Xeon).", "r²SCAN relaxation of the glass in our DFT code, 6 runs (110 atoms): 106 to 324 s each on 16 vCPUs (AMD EPYC, Intel Xeon).", "levels of the glass in our DFT code, once with HSE06 and twice with dielectric-dependent PBE0, 6 runs (110 atoms): 231 to 377 s each on 16 vCPUs (AMD EPYC, Intel Xeon)."]}